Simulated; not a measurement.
{"title": "Next cycle's ligand exchange, on α-cristobalite SiO₂(101) with 4.9 single silanols per nm²: first GaMe₃ binds at O–H and loses Me as CH₄; then H₂O replaces the grafted group's Me with OH, releasing CH₄ (twice); and in this step SiH₃(NiPr₂) binds at the grafted group's O–H and loses NiPr₂ as HNiPr₂", "sort": "next cycle's ligand exchange", "process": "Steps of this sort occur in a precursor's half-cycle of atomic layer deposition. These molecules and this surface are one of many combinations that were calculated for comparison, and need not be a working process.", "equation": "Ga–O–H* + SiH₃(NiPr₂) → Ga–O–SiH₃* + HNiPr₂", "notation": "A star marks what is bound to the surface. The atoms before a grafted atom count the surface's hydrogens that its ligands have taken, and it may be bonded to more. Me is methyl and NiPr₂ is diisopropylamido.", "surface": "α-cristobalite SiO₂(101) with 4.9 single silanols per nm², carrying the product of O–H* + GaMe₃ → O–GaMe₂* + CH₄, and then of O–GaMe₂* + H₂O → O–GaMe(OH)* + CH₄, and then of O–GaMe(OH)* + H₂O → O–Ga(OH)₂* + CH₄. As first prepared, its Ga atom was bonded to one O and one OH of the face's own", "molecules": ["GaMe₃, trimethylgallium (TMGa)", "H₂O, water", "SiH₃(NiPr₂), (diisopropylamino)silane (DIPAS)", "HNiPr₂, diisopropylamine"], "series": [{"series": "on α-cristobalite SiO₂(101) with 4.9 single silanols per nm², at a grafted M–OH: SiH₃(NiPr₂) binds at O–H and loses NiPr₂ as HNiPr₂", "what_changes": "the hydroxide or amide that is grafted beneath", "here": "Ga(OH)₂"}], "method": {"slab": "The slab was cut from the bulk crystal, with two sheets of tetrahedra. Its lowest layers are held at the bulk's places, and their cut bonds are capped with H. Its top was annealed with the learned potential PET-MAD-S 1.6, and r²SCAN+rVV10 then chose among several forms. The cell has r²SCAN+rVV10's own lattice constants. For this record DFT relaxed all but the 40 held atoms of the slab's 116 (GaSi₃₂H₁₇O₆₆), in a periodic cell of 12.86 by 12.86 Å at 99° (1.63 nm²) that is 27.5 Å high. Any DFT that went into making the slab beforehand, as for its lattice constants, was done in our DFT code, another plane-wave PAW code.", "dft": "Plane-wave PAW DFT in VASP 6.6.1, with a cutoff of 500 eV, the Γ point alone, Gaussian smearing of 0.01 eV and a dipole correction. Each gas is one molecule in a box, at the same cutoff. The PAW datasets are VASP's C_GW_new, Ga_d, H_GW, N_GW_new, O_GW_new and Si, whose projectors are applied in real space on slabs. Structures were converged on r²SCAN+rVV10's own forces, to 0.03 eV/Å unless a doubt says otherwise, by our optimiser, in which a learned potential only chooses the next point, or for some of this step's minima by a preconditioned L-BFGS on DFT's forces alone. Each energy is then a single point from a fresh start, with its total moment held at a whole number. Where a closed shell on a slab had orbitals that polarise easily, or a narrow gap, a start with opposed moments was tried too, and a triplet if that won, if the gap was narrow or, in r²SCAN+rVV10, if one atom had filled and empty levels close together. A molecule with a small gap was tried at other total moments. Other methods began from r²SCAN+rVV10's moments, and on a slab kept an open shell's total. The lowest state is given, and that search can miss a lower one. The values in HSE06-D3(BJ), rev-vdW-DF2 and RPBE are such single points on r²SCAN+rVV10's structures, and not those methods' own minima or saddles. RPBE has no dispersion term, so can put a state that dispersion binds, as it does a large adsorbed molecule, far too high. Short launches in RPBE start each run, seed its spins, and print the charges of r²SCAN+rVV10's orbitals, which they then hold still. Their energies and forces, of which VASP can warn, aren't used.", "search": "Paths were searched with the potential PET-MAD (PET-MAD-S 1.6, learned from r²SCAN without spin), with D3(BJ) added. From 5 choices of reacting atoms it relaxed 221 poses with the bonds half made, tried to climb from 39 of them to saddles, and drove the bonds from 20 other starts, and found 38 paths, repeats included. The choices were of these sorts: at an OH bonded to one Ga, with that group's own hydrogen; at an OH bonded to one Ga, whose proton is passed on by an OH bonded to one Ga and one Si; at an OH bonded to one Ga, whose proton is passed on by an OH bonded to one Si; at an OH bonded to one Ga, whose proton is passed on by an OH bonded to one Ga. A second learned potential made 189 further searches for saddles and relaxed 200 poses of the adsorbed gas. The path that is given began as the second potential's proposal. 7 of the lowest paths were then tried in DFT. The record gives one that runs downhill from the gas if there is one, and otherwise the lowest, preferring those without side reactions. Each saddle has a negative curvature in DFT, and was followed down on both sides. A lower path, or another reaction altogether, may exist. Any barrier between the gas and the path's start wasn't searched for in DFT. For the product, DFT also began from a like step's form, with this step's elements put in and relaxed on a learned potential.", "clusters": "A value “on a cluster” is the slab's in HSE06-D3(BJ), plus the named method's less HSE06-D3(BJ)'s on C6H22GaNO4Si, which is cut from each structure around the reacting atoms, with H on its 2 cut bonds. A gas is its own cluster. Those runs are PySCF's, all-electron and scalar-relativistic (X2C), with density fitting and no counterpoise correction. The functionals are in x2c-TZVPPall with added diffuse functions, and the VV10 and rVV10 terms are evaluated on densities that were converged without them. Whatever the cluster leaves out, such as most of a molecule's binding by dispersion, stays the hybrid's. As a test of the cut, the change from r²SCAN+rVV10 to HSE06-D3(BJ) in the barrier differs by 0.03 eV between cluster and slab, or 4% of that value. In six other cases, ωB97M-V's values on a cluster lay a mean 0.07 eV (6%) from its values on the whole slab in our DFT code, mostly binding more, and 0.19 eV (25%) for one adsorption.", "zero_point_terms": "They are harmonic, from the vibrations of 14 atoms at and around the reacting bonds, with all the others held. Each is for r²SCAN+rVV10's own states, and needn't suit a method whose value is between others. None is given for a value whose free molecule isn't wholly among those atoms. DFT's are from central differences of 0.03 Å, which soften the turning of an X–H, so that a free H₂'s or HF's reads up to about 200i cm⁻¹. "}, "known_errors": ["This sort of step missed our check against measurements. Against 4 measured apparent activation energies, of silanes with silica's OH and of water with Al–CH₃, with zero-point terms added, r²SCAN+rVV10 was off by 0.27 eV on average (31% of their mean size), and too low in 2. On the same structures the error was 0.26 eV (30%) in HSE06-D3(BJ), 0.28 eV (33%) in rev-vdW-DF2, 0.48 eV (56%) in RPBE. Of 5 differences over 0.3 eV between those cases, r²SCAN+rVV10 had the right sign in 3, and was off by 0.45 eV (55%) on average. One reference was measured in supercritical CO₂, and one is our slope through two measured rates. No barrier of a metal precursor, or on a nitride, was checked. As a rough test of energies, one molecule's ligand exchanges in r²SCAN+rVV10 released this share of a whole cycle's measured heat, which includes the film's condensation: 72% for Al₂O₃. These checks, and any counts of repeated searches, are from calculations in our DFT code, another code. On our DFT code's structures for 81 cases, VASP's barriers and energies differed from that code's by a mean 0.016 eV in r²SCAN+rVV10 (1.4% of their mean size), by 0.009 eV or less in HSE06-D3(BJ) and RPBE (under 1%), and by 0.031 eV in rev-vdW-DF2 (3%). In the 38 quickest of 64 cases that were repeated whole, r²SCAN+rVV10's values differed by a median 0.013 eV (1%). But three of those searches ended with another path or site, and had values up to fourfold, or 1.5 eV, apart.", "In 97 random steps of this kind, searched with one potential, a second search with twice the tries found a path more than 0.1 eV lower, or one with no barrier, in 16, where barriers averaged 0.9 eV. Three slower ones hadn't ended, and neither search can find a mechanism that wasn't among its routes.", "In our DFT code, a finer k-mesh moved barriers and reaction energies by under 0.01 eV on average (under 1%), and by 0.17 eV at most.", "Energies are electronic ones, extrapolated to no smearing, with no zero-point, thermal or entropy terms and no spin–orbit coupling. They hold for this slab and coverage, and the slab's size wasn't varied for this case."], "doubts": ["Some of these results are doubtful; see the notes after them."], "reacting_bonds": {"site_and_mechanism": "at an OH bonded to one Ga, whose proton is passed on by an OH bonded to one Ga", "bonds_to_form": ["H116–N124", "Si117–O111", "H113–O114"], "bonds_to_break": ["O114–H116", "O111–H113"], "bonds_free_to_break_or_stay": ["Si117–N124"]}, "outcome": "Three saddles were found on the path.", "values": [{"quantity": "barrier", "definition": "The energy of saddle 3 less that of intermediate 1. It's the path's largest rise from a minimum to a later saddle.", "eV": {"r²SCAN+rVV10": 0.78, "HSE06-D3(BJ)": 0.82, "rev-vdW-DF2": 0.79, "RPBE": 0.49, "ωB97M-V on a cluster": 0.86}, "agreement": "The slab's 3 methods with dispersion span 0.04 eV, or 5% of r²SCAN+rVV10's value.", "zero_point_term_to_add_eV": {"r²SCAN+rVV10": -0.03}}, {"quantity": "saddle's energy from the gas"}, {"quantity": "reverse barrier", "definition": "The energy of saddle 3 less that of the path's end. It's the largest such rise on the way back from the path's end.", "eV": {"r²SCAN+rVV10": 0.71, "HSE06-D3(BJ)": 0.8, "rev-vdW-DF2": 0.66, "RPBE": 0.89, "ωB97M-V on a cluster": 0.9}, "agreement": "The slab's 3 methods with dispersion span 0.14 eV, or 20% of r²SCAN+rVV10's value.", "zero_point_term_to_add_eV": {"r²SCAN+rVV10": -0.07}}, {"quantity": "largest rise", "definition": "Each method's own largest rise from one state to a later one, between the reactants and the products, among the states that it calculated. In r²SCAN+rVV10 it's from intermediate 1 to saddle 3.", "eV": {"r²SCAN+rVV10": 0.78, "HSE06-D3(BJ)": 0.82, "rev-vdW-DF2": 0.79, "RPBE": 0.62, "ωB97M-V on a cluster": 0.86}, "agreement": "The slab's 3 methods with dispersion span 0.04 eV, or 5% of r²SCAN+rVV10's value.", "zero_point_term_to_add_eV": {"r²SCAN+rVV10": -0.03}}, {"quantity": "adsorption energy"}, {"quantity": "reaction energy"}, {"quantity": "reaction energy to the lowest product found"}, {"quantity": "reaction energy before anything leaves"}, {"quantity": "desorption energy of what leaves", "definition": "The energy of the products apart less that of the path's end. It includes the surface's relaxation afterwards, and no barrier to it was searched for.", "eV": {"r²SCAN+rVV10": 0.38, "HSE06-D3(BJ)": 0.4, "rev-vdW-DF2": 0.35, "RPBE": -0.37, "ωB97M-V on a cluster": 0.42}, "agreement": "The slab's 3 methods with dispersion agree on the sign, and span 0.05 eV, or 13% of r²SCAN+rVV10's value. RPBE, without dispersion, has the opposite sign to r²SCAN+rVV10."}], "rate_constants": {"about": "log₁₀ of rates in s⁻¹ over one saddle at one site, by harmonic transition-state theory. Each takes its method's energies, and r²SCAN+rVV10's quantum vibrations of the atoms that the zero-point terms cover, with those under 50 cm⁻¹ raised to that. The spread is that of the methods with dispersion. It isn't the whole error, since tunnelling, other paths, anharmonic motion and the other atoms' entropy are left out. None is given where a barrier is too low for the theory, or from a molecule that the method binds by under 3kT. They haven't been checked against measurements, and aren't rates of growth or etching.", "tables": [{"of": "From intermediate 1 over saddle 3.", "rates": [{"celsius": 100, "log10_per_second": {"r²SCAN+rVV10": 1.9, "HSE06-D3(BJ)": 1.4, "rev-vdW-DF2": 1.8, "RPBE": null, "ωB97M-V on a cluster": 0.8}, "spread_in_decades": 1.1}, {"celsius": 200, "log10_per_second": {"r²SCAN+rVV10": 4.0, "HSE06-D3(BJ)": 3.6, "rev-vdW-DF2": 3.9, "RPBE": null, "ωB97M-V on a cluster": 3.1}, "spread_in_decades": 0.9}, {"celsius": 300, "log10_per_second": {"r²SCAN+rVV10": 5.4, "HSE06-D3(BJ)": 5.0, "rev-vdW-DF2": 5.3, "RPBE": null, "ωB97M-V on a cluster": 4.7}, "spread_in_decades": 0.7}, {"celsius": 400, "log10_per_second": {"r²SCAN+rVV10": 6.3, "HSE06-D3(BJ)": 6.1, "rev-vdW-DF2": 6.3, "RPBE": null, "ωB97M-V on a cluster": 5.7}, "spread_in_decades": 0.6}]}, {"of": "Backwards from the path's end over saddle 3. The molecule can desorb instead, so this doesn't rank gases by how readily they react.", "rates": [{"celsius": 100, "log10_per_second": {"r²SCAN+rVV10": 3.4, "HSE06-D3(BJ)": 2.3, "rev-vdW-DF2": 4.1, "RPBE": null, "ωB97M-V on a cluster": 1.0}, "spread_in_decades": 3.1}, {"celsius": 200, "log10_per_second": {"r²SCAN+rVV10": 5.2, "HSE06-D3(BJ)": 4.3, "rev-vdW-DF2": 5.7, "RPBE": null, "ωB97M-V on a cluster": 3.3}, "spread_in_decades": 2.4}, {"celsius": 300, "log10_per_second": {"r²SCAN+rVV10": 6.4, "HSE06-D3(BJ)": 5.6, "rev-vdW-DF2": 6.8, "RPBE": null, "ωB97M-V on a cluster": 4.8}, "spread_in_decades": 2.0}, {"celsius": 400, "log10_per_second": {"r²SCAN+rVV10": 7.2, "HSE06-D3(BJ)": 6.6, "rev-vdW-DF2": 7.6, "RPBE": null, "ωB97M-V on a cluster": 5.8}, "spread_in_decades": 1.8}]}]}, "notes": ["Where two minima follow each other on the path, the saddle between them wasn't located. They can differ in conformation or in bonding.", "HSE06-D3(BJ)'s exact exchange is on VASP's coarser grid (PRECFOCK = Fast). "], "states": {"about": "All of these are r²SCAN+rVV10's, unless a key names another method. An atom's number is its place in the cell, and a bonded neighbour is any atom within about 1.3 times the sum of the covalent radii, which at a saddle can be a mere contact. Energies count from the surface before the step, with any arriving gas far away. An imaginary wavenumber is from DFT's curvature along a direction that the optimiser's model gave, so its size is roughly a lower limit. Stiff vibrations are the harmonic ones above 1300 cm⁻¹, of the atoms around the reacting bonds alone. A slab's gap and edges are those of the whole thin slab at its k-points, surface states and underside included, so they aren't the material's own. Where a molecule has no bound empty level, its LUMO is a state of its box. The dipole is the whole cell's, and is positive where its positive end is on top. Bader's charges are from VASP's smooth valence density, in basins that critic2 found, and in tests lay up to 0.23 e from those of our DFT code (about 6% of Si's, and 10% of H's). ", "in_order": [{"state": "the surface before the step", "is": "a minimum", "lengths_Å": {"H113–O114": 3.75, "O114–H116": 0.97, "O111–H113": 0.96}, "stiff_vibrations_per_cm": [3760, 3809], "bonded_neighbours_Å": {"O111": "H113 0.96, Ga110 1.80", "H113": "O111 0.96", "O114": "H116 0.97, H115 0.99, Ga110 2.02", "H116": "O114 0.97"}, "bader_charges_e": {"O111": -1.27, "H113": 0.65, "O114": -1.28, "H116": 0.69}, "gap_eV": {"r²SCAN+rVV10": 6.05, "HSE06-D3(BJ)": 7.07}, "band_edges_from_the_vacuum_eV": {"r²SCAN+rVV10": {"highest_filled": -7.65, "lowest_empty": -1.6}, "HSE06-D3(BJ)": {"highest_filled": -8.57, "lowest_empty": -1.5}}, "dipole_e_Å": 0.28}, {"state": "the arriving gas", "is": "a molecule of SiC₆H₁₇N", "lengths_Å": {"Si117–N124": 1.72}, "stiff_vibrations_per_cm": [1367, 1401, 2144, 2209, 2221, 2992, 3025], "bonded_neighbours_Å": {"Si117": "H119 1.48, H120 1.48, H118 1.49, N124 1.72", "N124": "C122 1.47, C125 1.47, Si117 1.72"}, "bader_charges_e": {"Si117": 2.74, "N124": -1.56}, "homo_lumo_gap_eV": {"r²SCAN+rVV10": 4.94, "HSE06-D3(BJ)": 5.33}}, {"state": "the path's start", "is": "a minimum", "energy_eV": -0.98, "lengths_Å": {"H116–N124": 1.59, "Si117–O111": 4.46, "H113–O114": 3.65, "O114–H116": 1.06, "O111–H113": 0.96, "Si117–N124": 1.76}, "bonded_neighbours_Å": {"O111": "H113 0.96, Ga110 1.81", "H113": "O111 0.96", "O114": "H115 0.98, H116 1.06, Ga110 1.94", "H116": "O114 1.06", "Si117": "H119 1.48, H120 1.48, H118 1.48, N124 1.76", "N124": "C122 1.50, C125 1.50, Si117 1.76"}, "bader_charges_e": {"O111": -1.29, "H113": 0.65, "O114": -1.34, "H116": 0.65, "Si117": 2.7, "N124": -1.48, "sum over the atoms from the gas": 0.13}, "gap_eV": {"r²SCAN+rVV10": 5.24, "HSE06-D3(BJ)": 5.98}, "dipole_e_Å": 0.63}, {"state": "saddle 1", "is": "a saddle", "energy_eV": -0.97, "lengths_Å": {"H116–N124": 1.39, "Si117–O111": 4.47, "H113–O114": 3.65, "O114–H116": 1.15, "O111–H113": 0.96, "Si117–N124": 1.78}, "angles_deg": {"O114–H116–N124": 169, "Si117–N124–H116": 97, "H113–O111–Si117": 105, "N124–Si117–O111": 92, "H116–O114–H113": 121, "O111–H113–O114": 58}, "imaginary_wavenumber_per_cm": 341, "bonded_neighbours_Å": {"O111": "H113 0.96, Ga110 1.82", "H113": "O111 0.96", "O114": "H115 0.98, H116 1.15, Ga110 1.92", "H116": "O114 1.15", "Si117": "H119 1.48, H120 1.48, H118 1.48, N124 1.78", "N124": "C122 1.51, C125 1.51, Si117 1.78"}, "bader_charges_e": {"O111": -1.27, "H113": 0.62, "O114": -1.31, "H116": 0.6, "Si117": 2.69, "N124": -1.46}, "gap_eV": {"r²SCAN+rVV10": 5.72, "HSE06-D3(BJ)": 6.46}, "dipole_e_Å": 0.81}, {"state": "intermediate 1", "is": "a minimum", "energy_eV": -1.07, "lengths_Å": {"H116–N124": 1.08, "Si117–O111": 4.87, "H113–O114": 3.62, "O114–H116": 1.59, "O111–H113": 0.96, "Si117–N124": 1.82}, "bonded_neighbours_Å": {"O111": "H113 0.96, Ga110 1.83", "H113": "O111 0.96", "O114": "H115 0.97, Ga110 1.87", "H116": "N124 1.08", "Si117": "H120 1.47, H119 1.47, H118 1.48, N124 1.82", "N124": "H116 1.08, C125 1.53, C122 1.53, Si117 1.82"}, "bader_charges_e": {"O111": -1.3, "H113": 0.64, "O114": -1.29, "H116": 0.56, "Si117": 2.68, "N124": -1.44}, "gap_eV": {"r²SCAN+rVV10": 5.63, "HSE06-D3(BJ)": 6.51}, "dipole_e_Å": 1.2}, {"state": "intermediate 2", "is": "a minimum", "energy_eV": -1.01, "lengths_Å": {"H116–N124": 1.07, "Si117–O111": 3.33, "H113–O114": 3.51, "O114–H116": 1.68, "O111–H113": 0.96, "Si117–N124": 1.84}}, {"state": "saddle 2", "is": "a saddle", "energy_eV": -0.69, "lengths_Å": {"H116–N124": 1.03, "Si117–O111": 2.37, "H113–O114": 3.38, "O114–H116": 2.11, "O111–H113": 0.96, "Si117–N124": 1.91}, "angles_deg": {"O114–H116–N124": 142, "Si117–N124–H116": 94, "H113–O111–Si117": 119, "N124–Si117–O111": 141, "H116–O114–H113": 105, "O111–H113–O114": 57}, "bonded_neighbours_Å": {"O111": "H113 0.96, Ga110 1.89", "H113": "O111 0.96", "O114": "H115 0.96, Ga110 1.85", "H116": "N124 1.03", "Si117": "H119 1.46, H120 1.47, H118 1.48, N124 1.91", "N124": "H116 1.03, C122 1.51, C125 1.53, Si117 1.91"}, "bader_charges_e": {"O111": -1.32, "H113": 0.65, "O114": -1.3, "H116": 0.48, "Si117": 2.67, "N124": -1.32}, "gap_eV": {"r²SCAN+rVV10": 5.91, "HSE06-D3(BJ)": 6.74}, "dipole_e_Å": 1.3}, {"state": "intermediate 3", "is": "a minimum", "energy_eV": -0.89, "lengths_Å": {"H116–N124": 1.02, "Si117–O111": 1.87, "H113–O114": 3.3, "O114–H116": 3.55, "O111–H113": 0.96, "Si117–N124": 2.06}}, {"state": "intermediate 4", "is": "a minimum", "energy_eV": -0.98, "lengths_Å": {"H116–N124": 1.02, "Si117–O111": 1.86, "H113–O114": 3.06, "O114–H116": 5.37, "O111–H113": 0.96, "Si117–N124": 2.07}}, {"state": "saddle 3", "is": "a saddle", "energy_eV": -0.29, "lengths_Å": {"H116–N124": 1.02, "Si117–O111": 1.74, "H113–O114": 1.21, "O114–H116": 5.69, "O111–H113": 1.28, "Si117–N124": 2.21}, "angles_deg": {"O114–H116–N124": 73, "Si117–N124–H116": 98, "H113–O111–Si117": 117, "N124–Si117–O111": 178, "H116–O114–H113": 38, "O111–H113–O114": 137}, "imaginary_wavenumber_per_cm": 1102, "bonded_neighbours_Å": {"O111": "Si117 1.74, Ga110 1.87", "H113": "O114 1.21, Ga110 1.95", "O114": "H115 0.97, H113 1.21, Ga110 1.93", "H116": "N124 1.02", "Si117": "H118 1.48, H119 1.48, H120 1.48, O111 1.74, N124 2.21", "N124": "H116 1.02, C122 1.50, C125 1.50, Si117 2.21"}, "bader_charges_e": {"O111": -1.43, "H113": 0.63, "O114": -1.27, "H116": 0.41, "Si117": 2.77, "N124": -1.17}, "gap_eV": {"r²SCAN+rVV10": 5.01, "HSE06-D3(BJ)": 5.91}, "dipole_e_Å": 0.52}, {"state": "the path's end", "is": "a minimum", "energy_eV": -1.0, "lengths_Å": {"H116–N124": 1.02, "Si117–O111": 1.66, "H113–O114": 0.96, "O114–H116": 6.26, "O111–H113": 2.79, "Si117–N124": 2.74}, "bonded_neighbours_Å": {"O111": "Si117 1.66, Ga110 1.78", "H113": "O114 0.96", "O114": "H113 0.96, H115 1.00, Ga110 1.98", "H116": "N124 1.02", "Si117": "H120 1.48, H118 1.48, H119 1.49, O111 1.66", "N124": "H116 1.02, C122 1.48, C125 1.48"}, "bader_charges_e": {"O111": -1.47, "H113": 0.68, "O114": -1.35, "H116": 0.38, "Si117": 2.77, "N124": -1.12}, "gap_eV": {"r²SCAN+rVV10": 4.14, "HSE06-D3(BJ)": 4.96}, "dipole_e_Å": 0.37}, {"state": "the surface after the step", "is": "a minimum", "lengths_Å": {"Si117–O111": 1.63, "H113–O114": 0.96, "O111–H113": 2.78}, "stiff_vibrations_per_cm": [2180, 2188, 2223, 3797], "bonded_neighbours_Å": {"O111": "Si117 1.63, Ga110 1.78", "H113": "O114 0.96", "O114": "H113 0.96, H115 1.01, Ga110 1.97", "Si117": "H120 1.48, H118 1.49, H119 1.49, O111 1.63"}, "bader_charges_e": {"O111": -1.48, "H113": 0.69, "O114": -1.31, "Si117": 2.76}, "gap_eV": {"r²SCAN+rVV10": 5.66, "HSE06-D3(BJ)": 6.53}, "band_edges_from_the_vacuum_eV": {"r²SCAN+rVV10": {"highest_filled": -7.4, "lowest_empty": -1.73}, "HSE06-D3(BJ)": {"highest_filled": -8.12, "lowest_empty": -1.59}}, "dipole_e_Å": 0.09}, {"state": "the leaving gas", "is": "a molecule of C₆H₁₅N", "lengths_Å": {"H116–N124": 1.02}, "stiff_vibrations_per_cm": [1304, 1333, 1340, 1486, 2904, 3003, 3443], "bonded_neighbours_Å": {"H116": "N124 1.02", "N124": "H116 1.02, C122 1.46, C125 1.47"}, "bader_charges_e": {"H116": 0.37, "N124": -1.12}, "homo_lumo_gap_eV": {"r²SCAN+rVV10": 5.01, "HSE06-D3(BJ)": 5.45}}]}, "structures": {"about": "Positions in Å of the reacting groups and the atoms that hold them, with the vacuum along +z. The slab is periodic in its plane, so two bonded atoms may be printed a cell apart. The minima and saddles are r²SCAN+rVV10's."}, "notes_on_the_results": {"doubts": ["The search met a form of the surface 0.26 eV below the one that it began from, and energies count from the lower. A state that doesn't share that form may be too high by about as much.", "One of the potential's lowest adsorbed complexes reacted as DFT relaxed it, by this step or another, so there may be a way with no barrier, or a deeper well before the saddle.", "The surface from which the energies count is still metastable. "]}, "run_times": ["search for the lowest product with the learned potential PET-MAD and D3(BJ), 4 runs (121 to 141 atoms): 461 to 689 s each on 16 vCPUs (AMD EPYC, Intel Xeon).", "first guesses at the step's saddles with the learned potential PET-MAD and D3(BJ), 4 runs (121 to 141 atoms): 324 to 611 s each on 16 vCPUs (AMD EPYC, Intel Xeon).", "relaxations with a learned potential, and not DFT, 5 runs (116 to 141 atoms): 26 to 57 s each on one shared H100.", "checks of the proposed structures with the learned potential PET-MAD and D3(BJ), 5 runs (121 to 141 atoms): 53 to 512 s each on 8 vCPUs (AMD EPYC, Intel Xeon).", "search for the step's paths with the learned potential PET-MAD and D3(BJ) (141 atoms): 7,690 s on 16 vCPUs (Intel Xeon).", "searches for saddles and their ends with a learned potential, and not DFT, 3 runs (141 atoms): 50 to 397 s each on one shared H100.", "relaxations with the learned potential PET-MAD and D3(BJ), 2 runs (119 atoms): 105 to 338 s each on 16 vCPUs (AMD EPYC, Intel Xeon).", "single points of a molecule or a capped cluster in HSE06-D3(BJ), ωB97M-V, r²SCAN+rVV10, in a triple-zeta basis, in PySCF, 4 runs (10 to 25 atoms): 66 to 193 s each on 8 vCPUs (AMD EPYC, Intel Xeon).", "single points of a molecule or a capped cluster in HSE06-D3(BJ), ωB97M-V, r²SCAN+rVV10, in a triple-zeta basis, in PySCF, 6 runs (35 atoms): 227 to 320 s each on 16 vCPUs (AMD EPYC, Intel Xeon)."]}